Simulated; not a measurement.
{"formula": "Cs2RhBr2Cl4", "space_group": "I4/mmm", "property": "magnetic ground state among collinear orders", "method": {"name": "r²SCAN+rVV10", "program": "dft", "known_error": "On oxides and halides that come out as metals without a U in our tests, it told rightly whether a magnet has a net moment or is an antiferromagnet in 25 of 44, and gave moments to 32 of 38 that have no magnetic order. Its competing phases and elements may have used any of our builds. Put on one zero, their energies agreed within 0.13 meV per atom in nine of ten, but about one magnetic run in fifty ended in another state."}, "notes": ["The moments are spins alone, and a site's is that within a sphere whose radius is about 0.4 of its atom's shortest bond. That holds only a third to three quarters of a 4d or 5d ion's spin.", "Without a U, r²SCAN+rVV10 can turn an insulating oxide or halide with moments into a metal.", "r²SCAN+rVV10 can give a metal moments that are too large, or that the real one lacks, and can choose the wrong order."], "caution": "Some of these results are doubtful; see the notes after them.", "structure": {"cell": {"a": 7.455, "c": 9.561}, "sites": [["Cs", "4d", 0, 0.5, 0.25], ["Rh", "2a", 0, 0, 0], ["Br", "4e", 0, 0, 0.2575], ["Cl", "8h", 0.2224, 0.2224, 0]], "relaxed_in": "r²SCAN+rVV10", "starting_structure": "a calculated one from the Alexandria database"}, "values": {"magnetic_order": "ferromagnetic", "kind_of_order_is_decided_in_this_method": false, "net_moment_μB_per_formula_unit": 1.0, "magnetisation_T": 0.044, "site_moments_μB": {"Rh": 0.53, "Br": 0.09, "Cl": 0.03}, "spin_polarisation_at_fermi_level_percent": -100, "whole_band_gap_of_the_insulating_spin_eV": 1.76, "list_of_orders": [{"order": "parallel spins", "energy_meV_per_magnetic_atom": 0}, {"order": "spins opposed in all of the Rh–Rh pairs at 7.09 Å and none at 7.15 Å", "energy_meV_per_magnetic_atom": 12.2}, {"order": "spins opposed in all of the Rh–Rh pairs at 7.09 Å and all at 7.15 Å", "energy_meV_per_magnetic_atom": 12.4}, {"order": "spins opposed in none of the Rh–Rh pairs at 7.09 Å and all at 7.15 Å", "energy_meV_per_magnetic_atom": 17.7}]}, "ground_state": {"method": "r²SCAN+rVV10", "program": "dft", "energy_above_hull_meV_per_atom": 25}, "notes_on_the_results": {"notes": ["By their coarse meshes of k-points, the list's energies can be several meV off.", "The polarisation is averaged over about 0.1 eV, and is negative since it favours the minority spin.", "The magnetic order is undecided, since the lowest states are too close to rank with confidence. One of them has opposed spins and no net moment, and the values are for another.", "No state is clearly lower than this one, of those found from 12 collinear starts. The list's distances and energies, per Rh, are from rougher runs with fewer k-points, on one structure close to the final one. With the two compared states relaxed and with the full k-points, the best other state (spins opposed in all of the pairs at 7.09 Å and all at 7.15 Å) lies 0.1 meV per Rh lower. That is so slight that parallel spins are shown by convention.", "The best other state has relaxed into a structure that differs from the ground state's by a strain of up to 1.8% and shifts of up to 0.03 Å. A start with parallel spins that is relaxed from there reaches no clearly lower form.", "A distortion to a lower symmetry strains the crystal by up to 0.7% and shifts atoms by up to 0.01 Å, which is averaged out in the structure that is given.", "It is a half-metal, with its gap in the majority spin.", "The ground state leaves out spin–orbit coupling, which is strong on Rh, and can change or remove the moments, and with them the order and any gap."]}}